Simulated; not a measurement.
{"formula": "C10H15CaNO9P2", "space_group": "P-1", "property": "Bader charges", "method": {"name": "r²SCAN+rVV10, with Bader's analysis of the density", "program": "our DFT code", "known_error": "In our tests on over 100 crystals, our DFT code's and VASP's mean charges of an element differed by 0.01 e in the median, and by about 0.3 e at most, in perchlorates, where our DFT code's match a calculation with all the electrons."}, "notes": ["Sites are numbered by element in the order of the structure's list, and are given only where an element's atoms differ by 0.05 e or more.", "A Bader charge is not an oxidation state: in a salt it's usually smaller, and in an alloy it also counts how the atoms share the space.", "Our own script averages the atoms' charges, and gives any maximum of the density on a bond between two like atoms of a non-metal or metalloid to those atoms.", "The remaining notes are on the crystal's structure and ground state.", "The gap in r²SCAN+rVV10 is typically 20 to 30% too narrow, by our tests."], "structure": {"cell": {"a": 6.956, "b": 7.912, "c": 13.991, "alpha": 99.38, "beta": 94.17, "gamma": 101.75}, "sites": [["Ca", "2i", 0.0899, 0.248, 0.3842], ["C", "2i", 0.0251, 0.7415, 0.953], ["C", "2i", 0.0265, 0.2061, 0.9539], ["C", "2i", 0.098, 0.7926, 0.1277], ["C", "2i", 0.1132, 0.2718, 0.135], ["C", "2i", 0.2054, 0.6934, 0.9423], ["C", "2i", 0.273, 0.7343, 0.1173], ["C", "2i", 0.3279, 0.6888, 0.0242], ["C", "2i", 0.3962, 0.7092, 0.2041], ["C", "2i", 0.4223, 0.1634, 0.6312], ["C", "2i", 0.43, 0.9726, 0.7586], ["P", "2i", 0.1742, 0.2043, 0.6426], ["P", "2i", 0.427, 0.7691, 0.6722], ["O", "2i", 0.038, 0.0468, 0.6657], ["O", "2i", 0.0586, 0.2764, 0.217], ["O", "2i", 0.1211, 0.2638, 0.5495], ["O", "2i", 0.1839, 0.5604, 0.4194], ["O", "2i", 0.1918, 0.3567, 0.7326], ["O", "2i", 0.2326, 0.7165, 0.6078], ["O", "2i", 0.2976, 0.2838, 0.1177], ["O", "2i", 0.3931, 0.1807, 0.3802], ["O", "2i", 0.4492, 0.6343, 0.7378], ["N", "2i", 0.4646, 0.8731, 0.2809], ["H", "2i", 0.0552, 0.8327, 0.1993], ["H", "2i", 0.0655, 0.6083, 0.4131], ["H", "2i", 0.1654, 0.1662, 0.946], ["H", "2i", 0.2456, 0.6552, 0.8698], ["H", "2i", 0.2875, 0.4713, 0.7292], ["H", "2i", 0.2301, 0.6081, 0.4888], ["H", "2i", 0.2827, 0.9904, 0.7726], ["H", "2i", 0.3134, 0.6122, 0.2418], ["H", "2i", 0.3427, 0.912, 0.3073], ["H", "2i", 0.4086, 0.0498, 0.5732], ["H", "2i", 0.3945, 0.3129, 0.1818], ["H", "2i", 0.4659, 0.6472, 0.0155], ["H", "2i", 0.4715, 0.3332, 0.8172], ["H", "2i", 0.4845, 0.724, 0.3908], ["H", "2i", 0.5152, 0.9708, 0.8269]], "relaxed_in": "r²SCAN+rVV10", "starting_structure": "a measured one from the Crystallography Open Database"}, "values": {"mean_charges_e": {"Ca": 1.68, "C": 0.1, "P": 3.69, "O": -1.45, "N": -1.03, "H": 0.27}, "charges_of_unlike_sites_e": {"C1": -0.02, "C2": -0.02, "C3": -0.04, "C4": 1.67, "C5": -0.03, "C6": -0.04, "C7": -0.03, "C8": 0.24, "C9": -0.39, "C10": -0.35, "O1": -1.56, "O2": -1.28, "O3": -1.56, "O4": -1.27, "O5": -1.48, "O6": -1.56, "O7": -1.25, "O8": -1.56, "O9": -1.52, "H1": 0.12, "H2": 0.62, "H3": 0.07, "H4": 0.11, "H5": 0.67, "H6": 0.63, "H7": 0.1, "H8": 0.1, "H9": 0.47, "H10": 0.1, "H11": 0.66, "H12": 0.06, "H13": 0.09, "H14": 0.13, "H15": 0.07}, "mean_basin_volumes_Å3": {"Ca": 11.9, "C": 10.1, "P": 3.4, "O": 17.9, "N": 8.5, "H": 4.7}}, "ground_state": {"method": "r²SCAN+rVV10", "program": "our DFT code", "energy_above_hull_meV_per_atom": 156, "magnetic_order": "none"}, "notes_on_the_results": {"notes": ["The basins leave out 3% of the cell, where the density is under 0.001 electrons per bohr³."]}, "run_times": {"this_property": ["Our DFT code, r²SCAN+rVV10 single point with Bader charges (76 atoms, 64 k-points): 64 s on 16 vCPUs (AMD EPYC)."]}}